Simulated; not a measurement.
{"material": "amorphous SiO₂/largely crystalline HfO₂ with an oxide layer of 50% Na and 50% Ti", "family": "dipole layers between amorphous silica and largely crystalline hafnia", "design": {"dopant": "Ti", "codopant": "Na", "share": 50}, "added_cations_1e14_per_cm2": {"Na": 3.63, "Ti": 3.63}, "method": "Learned potentials made this structure. NEP89 quenched the two films, and PET-MAD relaxed them, and then, with every mass set to 25 u, melted the middle of the stack at 5000 K, held it at 3200 K for 4.5 ps, cooled it to 1400 K in 9 ps and then to 100 K, and relaxed it. r²SCAN at 500 eV (PAW, Γ point, dipole correction) then relaxed it for up to 12 steps, towards 0.12 eV/Å. Atoms tagged 0 stayed where the potentials put them, and those tagged 2 moved as one body. The undoped stacks' and crystalline oxides' values were calculated beforehand in the DFT code, with the same PAW files. A threshold shift is the vacuum step of a blank, which is the same stack with a layer of HfO₂, less this stack's.", "check_against_measurements": "This method missed its check: for six elements, differences between mean shifts were 0.32 V off, where 0.25 was allowed and predicting no change gives 0.44. That supports a large change's direction, and not its size. The other quantities are unchecked. No measured shift was compared for Na. Measured with Ti alone, in other stacks: about +0.25 V for 1 nm of its oxide (Maeng et al., Applied Physics Letters 96, 082905, 2010).", "limits": "There is no silicon channel, gate metal or fixed charge, and the layer was put at the interface by hand. The potentials have no explicit long-range electrostatics. PET-MAD's energies favour large dipoles more than r²SCAN's do, so it probably exaggerates differences between layers. The slab's free faces can set its gap. The melt's height is fixed by an assumed volume for each oxide, which the added thickness mostly repeats.", "note": "This is one small glass. Its step scatters from glass to glass by 0.6 to 1.2 V, depending on the layer, so only the mean of many is a prediction. A state's shares are as the DFT code divides it among the atoms, and another division would give other shares.", "zero_of_the_shifts": "The blank only adds HfO₂ to HfO₂, which should shift nothing, yet its vacuum step lies 0.26 ± 0.05 V from that of the stack with no layer, for an unknown cause. So the zero of these shifts is unsure by about that much, and those from the blank were mostly more negative than the measured ones.", "threshold_shift_of_all_cells_V": {"mean": -0.97, "standard_error": 0.075, "cells": 127, "mean_from_the_stack_with_no_layer": -0.704}, "r2SCAN": {"vacuum_step_hafnia_less_silica_eV": 0.772, "slab_gap_eV": 2.963, "highest_filled_state_shares": {"O": 0.95, "Si": 0.0, "Hf": 0.04, "Ti": 0.0, "Na": 0.0}, "lowest_empty_state_shares": {"O": 0.18, "Si": 0.01, "Hf": 0.01, "Ti": 0.79, "Na": 0.01}, "threshold_shift_V": -1.688, "largest_force_left_eV_per_angstrom": 0.077, "dopants": {"Na": {"effective_coordination_number": 4.63, "oxygen_bond_angstrom": 2.414, "share_of_its_oxygens_on_Si": 0.67, "share_of_its_oxygens_on_Hf": 0.28}, "Ti": {"effective_coordination_number": 4.72, "oxygen_bond_angstrom": 1.894, "share_of_its_oxygens_on_Si": 0.47, "share_of_its_oxygens_on_Hf": 0.53}}, "Si_O_Si_bridges": 42, "oxygens_on_one_Si": 12, "O_O_bonds": 0}, "structure_from_the_learned_potentials": {"cell_angstrom": [10.5, 10.5, 29.0], "elements": "O O O O O O O O O O Si O O Si O Si O Si Si Si O O Si O Si Si O O O O O O O O O Si Si Si Si O O O O Si Si Si Si O O O O O O Si O Si Si Si O Si Si O O O Si O O O O O O O O O Hf O O Hf O O O O Hf Hf O Hf Hf O O O O O O O Hf Hf Hf O O O Hf O O O O Hf O O O O O Hf Hf O O O O Hf O O O Hf Hf O O Hf Hf O O O Hf O Hf O O Hf Hf O Hf O Hf O O O O O Ti O Na O Na Na Ti O O Ti O Na O O Ti O", "tags": "111111010110011001101100110001111110100000001100101011010100010101000000212212122222111121121111122112211112221212222211212122112222211111212211111111111111111111", "positions_angstrom": [[4.386, 4.748, 12.908], [2.88, 8.07, 15.297], [8.444, 10.115, 10.586], [0.551, 10.34, 10.847], [9.327, 6.366, 11.281], [1.078, 2.146, 11.69], [4.453, 9.65, 6.969], [6.879, 0.867, 15.495], [8.537, 1.467, 6.52], [5.683, 7.649, 10.897], [3.746, 4.378, 11.491], [7.376, 3.233, 5.207], [0.946, 4.693, 7.209], [4.563, 4.368, 14.512], [5.58, 0.506, 10.904], [6.876, 3.673, 9.131], [5.668, 2.308, 6.732], [4.543, 1.338, 11.916], [1.059, 3.345, 10.684], [7.638, 4.477, 6.248], [7.556, 4.666, 10.206], [7.001, 2.108, 9.519], [7.037, 1.801, 5.992], [3.736, 7.984, 9.028], [8.364, 0.524, 14.852], [9.896, 10.148, 9.797], [4.227, 7.091, 6.621], [0.634, 2.072, 6.8], [2.06, 8.692, 7.102], [1.458, 8.945, 12.894], [4.242, 2.834, 11.227], [4.105, 5.63, 10.472], [6.667, 9.3, 12.568], [10.091, 3.998, 10.571], [7.296, 6.799, 12.918], [10.15, 5.696, 7.233], [6.072, 7.799, 12.47], [1.544, 3.213, 7.538], [5.978, 0.838, 9.379], [6.539, 0.26, 5.615], [0.088, 8.867, 8.935], [5.784, 6.479, 8.598], [7.687, 3.846, 7.746], [4.573, 2.698, 7.858], [3.617, 6.954, 14.336], [4.799, 6.917, 9.788], [0.469, 8.68, 7.353], [9.09, 5.178, 6.108], [4.68, 7.661, 13.276], [5.279, 3.87, 8.773], [3.186, 0.43, 11.772], [10.352, 9.984, 6.577], [2.118, 4.462, 11.25], [8.148, 9.862, 12.197], [9.738, 0.863, 8.707], [8.91, 7.068, 12.717], [5.798, 6.813, 6.99], [9.102, 5.203, 10.193], [4.536, 1.378, 8.814], [9.944, 0.983, 7.107], [3.575, 8.362, 7.439], [5.955, 3.644, 14.926], [6.461, 5.6, 6.161], [8.453, 0.605, 13.193], [6.073, 9.755, 6.832], [4.957, 1.29, 13.442], [9.519, 5.755, 8.726], [6.605, 8.215, 6.68], [3.15, 3.108, 7.197], [6.627, 10.364, 8.248], [1.504, 2.949, 9.126], [10.481, 7.232, 6.836], [4.737, 1.32, 21.975], [1.472, 0.882, 14.125], [1.235, 8.041, 23.365], [1.232, 9.294, 21.782], [5.127, 6.002, 18.314], [6.484, 5.456, 22.265], [3.13, 0.245, 16.121], [1.237, 6.569, 21.977], [6.483, 4.081, 23.735], [8.231, 9.296, 21.782], [9.984, 5.458, 22.265], [4.737, 2.789, 23.367], [5.255, 8.959, 15.528], [8.037, 9.416, 19.694], [0.984, 0.626, 16.119], [1.324, 1.872, 17.61], [8.234, 6.572, 21.975], [2.989, 0.12, 20.017], [8.299, 9.418, 15.245], [1.238, 4.043, 21.785], [6.606, 5.274, 20.185], [6.486, 0.175, 20.137], [0.13, 6.227, 18.728], [1.278, 9.546, 19.564], [1.316, 2.94, 19.219], [2.986, 1.641, 23.792], [2.984, 4.082, 23.743], [1.236, 7.613, 19.517], [5.002, 1.948, 15.505], [9.98, 1.643, 23.792], [2.986, 6.893, 23.793], [9.936, 10.217, 20.153], [7.326, 7.709, 16.785], [8.265, 3.721, 19.725], [3.399, 5.668, 20.172], [6.484, 9.333, 23.74], [8.235, 1.324, 21.966], [4.735, 6.571, 21.973], [1.248, 4.641, 18.365], [9.982, 0.207, 22.266], [4.814, 4.252, 19.589], [6.483, 6.89, 23.792], [9.984, 6.892, 23.791], [4.741, 9.296, 21.78], [4.732, 4.044, 21.784], [2.984, 0.207, 22.265], [9.679, 5.287, 20.202], [9.604, 1.244, 15.56], [1.234, 1.319, 21.982], [4.42, 7.373, 19.656], [4.736, 8.04, 23.365], [8.922, 7.685, 18.875], [2.985, 9.334, 23.734], [8.235, 2.791, 23.361], [4.897, 1.165, 19.184], [6.371, 7.975, 19.626], [8.235, 4.048, 21.779], [6.489, 1.64, 23.79], [8.234, 8.041, 23.366], [9.983, 4.084, 23.736], [6.487, 0.204, 22.264], [4.405, 5.842, 15.188], [3.404, 8.403, 18.322], [9.466, 8.591, 16.819], [7.164, 6.505, 18.383], [10.259, 6.773, 16.8], [1.235, 2.792, 23.369], [3.443, 2.765, 19.598], [2.986, 5.454, 22.27], [9.98, 9.334, 23.737], [0.517, 9.74, 17.689], [6.276, 2.777, 19.613], [8.249, 4.85, 18.021], [4.932, 2.15, 17.46], [6.694, 9.53, 16.499], [8.123, 9.994, 17.789], [3.821, 9.811, 13.819], [0.361, 9.144, 15.35], [2.44, 0.58, 9.59], [1.481, 6.845, 11.448], [3.859, 9.221, 16.706], [9.164, 8.646, 12.501], [5.32, 10.109, 17.72], [1.439, 0.446, 12.437], [2.279, 6.47, 13.573], [9.284, 4.977, 15.792], [9.862, 2.617, 19.609], [9.972, 6.669, 13.852], [1.041, 7.882, 14.227], [3.518, 3.237, 14.989]]}, "structure_after_r2SCAN": {"cell_angstrom": [10.5, 10.5, 29.0], "elements": "O O O O O O O O O O Si O O Si O Si O Si Si Si O O Si O Si Si O O O O O O O O O Si Si Si Si O O O O Si Si Si Si O O O O O O Si O Si Si Si O Si Si O O O Si O O O O O O O O O Hf O O Hf O O O O Hf Hf O Hf Hf O O O O O O O Hf Hf Hf O O O Hf O O O O Hf O O O O O Hf Hf O O O O Hf O O O Hf Hf O O Hf Hf O O O Hf O Hf O O Hf Hf O Hf O Hf O O O O O Ti O Na O Na Na Ti O O Ti O Na O O Ti O", "tags": "111111010110011001101100110001111110100000001100101011010100010101000000212212122222111121121111122112211112221212222211212122112222211111212211111111111111111111", "positions_angstrom": [[4.399, 4.783, 12.902], [3.039, 8.182, 15.34], [8.442, 10.128, 10.544], [0.568, 10.328, 10.837], [9.348, 6.389, 11.258], [1.119, 2.116, 11.651], [4.453, 9.65, 6.969], [7.073, 1.002, 15.407], [8.537, 1.467, 6.52], [5.704, 7.694, 10.893], [3.768, 4.391, 11.494], [7.376, 3.233, 5.207], [0.946, 4.693, 7.209], [4.644, 4.408, 14.501], [5.62, 0.521, 10.903], [6.876, 3.673, 9.131], [5.668, 2.308, 6.732], [4.576, 1.356, 11.909], [1.075, 3.345, 10.696], [7.638, 4.477, 6.248], [7.574, 4.659, 10.201], [7.005, 2.108, 9.491], [7.037, 1.801, 5.992], [3.736, 7.984, 9.028], [8.555, 0.688, 14.75], [9.909, 10.148, 9.798], [4.227, 7.091, 6.621], [0.634, 2.072, 6.8], [2.06, 8.692, 7.102], [1.567, 8.926, 12.879], [4.266, 2.851, 11.218], [4.13, 5.649, 10.476], [6.721, 9.357, 12.566], [10.11, 4.007, 10.581], [7.352, 6.862, 12.894], [10.15, 5.696, 7.233], [6.118, 7.858, 12.468], [1.544, 3.213, 7.538], [5.978, 0.838, 9.379], [6.539, 0.26, 5.615], [0.088, 8.867, 8.935], [5.784, 6.479, 8.598], [7.687, 3.846, 7.746], [4.573, 2.698, 7.858], [3.717, 7.019, 14.4], [4.813, 6.94, 9.8], [0.469, 8.68, 7.353], [9.09, 5.178, 6.108], [4.738, 7.708, 13.283], [5.279, 3.87, 8.773], [3.244, 0.421, 11.711], [10.352, 9.984, 6.577], [2.14, 4.469, 11.245], [8.193, 9.921, 12.165], [9.738, 0.863, 8.707], [8.961, 7.134, 12.679], [5.798, 6.813, 6.99], [9.117, 5.205, 10.2], [4.536, 1.378, 8.814], [9.944, 0.983, 7.107], [3.575, 8.362, 7.439], [6.055, 3.691, 14.82], [6.461, 5.6, 6.161], [8.557, 0.71, 13.083], [6.073, 9.755, 6.832], [5.01, 1.32, 13.423], [9.519, 5.755, 8.726], [6.605, 8.215, 6.68], [3.15, 3.108, 7.197], [6.627, 10.364, 8.248], [1.504, 2.949, 9.126], [10.481, 7.232, 6.836], [5.114, 1.503, 21.798], [1.724, 0.96, 14.046], [1.611, 8.224, 23.188], [1.609, 9.478, 21.605], [5.478, 6.235, 18.157], [6.86, 5.639, 22.088], [3.402, 0.421, 16.028], [1.614, 6.752, 21.8], [6.86, 4.265, 23.558], [8.608, 9.48, 21.605], [10.361, 5.641, 22.088], [5.113, 2.972, 23.19], [5.456, 9.024, 15.502], [8.401, 9.599, 19.544], [1.228, 0.837, 16.058], [1.636, 2.05, 17.536], [8.611, 6.755, 21.798], [3.357, 0.33, 19.863], [8.514, 9.58, 15.12], [1.614, 4.227, 21.608], [6.973, 5.471, 19.994], [6.854, 0.359, 19.97], [0.436, 6.366, 18.485], [1.65, 9.679, 19.41], [1.668, 3.155, 19.144], [3.363, 1.825, 23.615], [3.361, 4.266, 23.566], [1.476, 7.76, 19.319], [5.129, 1.997, 15.51], [10.356, 1.826, 23.615], [3.363, 7.076, 23.616], [10.309, 10.38, 19.97], [7.631, 7.869, 16.626], [8.627, 3.909, 19.563], [3.772, 5.854, 20.004], [6.86, 9.516, 23.563], [8.612, 1.508, 21.789], [5.111, 6.755, 21.796], [1.616, 4.817, 18.206], [10.359, 0.39, 22.089], [5.161, 4.414, 19.386], [6.86, 7.074, 23.615], [10.361, 7.076, 23.614], [5.117, 9.479, 21.603], [5.108, 4.227, 21.607], [3.361, 0.39, 22.088], [10.045, 5.481, 20.021], [9.819, 1.406, 15.424], [1.61, 1.503, 21.805], [4.808, 7.548, 19.571], [5.113, 8.224, 23.188], [9.262, 7.874, 18.659], [3.361, 9.517, 23.557], [8.611, 2.974, 23.184], [5.212, 1.336, 19.124], [6.753, 8.169, 19.492], [8.611, 4.232, 21.602], [6.866, 1.823, 23.612], [8.61, 8.224, 23.189], [10.36, 4.268, 23.559], [6.863, 0.387, 22.087], [4.517, 5.879, 15.195], [3.687, 8.627, 18.333], [9.735, 8.782, 16.686], [7.512, 6.682, 18.257], [10.646, 7.008, 16.517], [1.611, 2.976, 23.192], [3.762, 2.976, 19.539], [3.362, 5.638, 22.092], [10.356, 9.517, 23.56], [0.842, 9.914, 17.533], [6.64, 2.981, 19.489], [8.684, 5.089, 17.85], [5.184, 2.415, 17.436], [6.949, 9.657, 16.385], [8.386, 10.172, 17.632], [3.871, 9.868, 13.822], [0.554, 9.369, 15.201], [2.412, 0.666, 9.616], [1.541, 6.85, 11.571], [4.102, 9.383, 16.678], [9.216, 8.703, 12.44], [5.571, 10.329, 17.588], [1.523, 0.396, 12.423], [2.36, 6.512, 13.684], [9.509, 5.199, 15.612], [10.211, 2.803, 19.498], [10.038, 6.738, 13.795], [1.131, 7.918, 14.299], [3.621, 3.284, 15.028]]}, "run_times": ["melt and quench of 2 cells with the learned potential PET-MAD, 64 runs (162 atoms): 1,758 to 5,861 s each on 4 vCPUs (AMD EPYC, Intel Xeon).", "r²SCAN relaxation, 127 runs (162 atoms): 90 to 885 s each on 16 vCPUs (AMD EPYC, Intel Xeon).", "HSE06 single point, 4 runs (162 atoms): 445 to 780 s each on 16 vCPUs (AMD EPYC, Intel Xeon)."]}